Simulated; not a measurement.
{"formula": "Ti6InSn", "space_group": "Amm2", "property": "electric field gradients and quadrupole couplings", "method": {"name": "r²SCAN", "program": "dft", "known_error": "In our tests on 74 crystals, none a known magnet or with a U, 83 quadrupole couplings lay typically 10% from the measured ones, but small ones can be far off, and in four salts with nearly degenerate d orbitals Fe's Mössbauer splittings were mostly 1.6 to 3 times too large."}, "notes": ["The gradients are for atoms at rest. Vzz is the tensor's principal value of largest size. A coupling is the size of eQVzz/h, for the isotope's tabulated quadrupole moment Q (Stone, IAEA, INDC(NDS)-0833, 2021). A site's number counts its element's sites in the structure's order.", "Spin–orbit coupling is left out, which can move the gradients at and beside In and Sn. In our tests it moved some heavy elements' by next to nothing, and Bi's in Bi₂Se₃ by over half.", "The gradients are those of the magnetic state, whose order, uneven filling of the orbitals or slight distortion can give a site a gradient or an asymmetry that the structure's symmetry forbids. Where it makes a site's atoms differ, the largest is given. An NQR line leaves out the hyperfine field of that order, which would split it."], "caution": "Some of these results are doubtful; see the notes after them.", "values": {"sites": {"Ti1": {"Vzz_1e21_V_per_m2": -0.82, "asymmetry": 0.45, "isotope": "49Ti", "quadrupole_coupling_size_MHz": 4.93, "highest_NQR_line_MHz": 1.03}, "Ti2": {"Vzz_1e21_V_per_m2": 1.7, "asymmetry": 0.35, "isotope": "49Ti", "quadrupole_coupling_size_MHz": 10.1, "highest_NQR_line_MHz": 2.14}, "Ti3": {"Vzz_1e21_V_per_m2": -2.63, "asymmetry": 0.68, "isotope": "49Ti", "quadrupole_coupling_size_MHz": 15.7, "highest_NQR_line_MHz": 3.19}, "Ti4": {"Vzz_1e21_V_per_m2": -2.92, "asymmetry": 0.94, "isotope": "49Ti", "quadrupole_coupling_size_MHz": 17.4, "highest_NQR_line_MHz": 3.38}, "In": {"Vzz_1e21_V_per_m2": 1.09, "asymmetry": 0.08, "Vzz_axis": "along b (towards a neighbouring Ti)", "isotope": "115In", "quadrupole_coupling_size_MHz": 20.4, "highest_NQR_line_MHz": 3.4}, "Sn": {"Vzz_1e21_V_per_m2": 2.21, "asymmetry": 0.47}}}, "structure": {"cell": {"a": 4.752, "b": 6.121, "c": 9.967}, "sites": [["Ti", "2a", 0, 0, 0], ["Ti", "2b", 0.5, 0, 0.2843], ["Ti", "4d", 0, 0.2406, 0.7331], ["Ti", "4e", 0.5, 0.2417, 0.5541], ["In", "2a", 0, 0, 0.4751], ["Sn", "2b", 0.5, 0, 0.8107]], "relaxed_in": "r²SCAN", "starting_structure": "a calculated one from the Open Quantum Materials Database"}, "ground_state": {"method": "r²SCAN", "program": "dft", "energy_above_hull_meV_per_atom": 7, "magnetic_order": "antiferromagnetic"}, "notes_on_the_results": {"notes": ["By Löwdin's projections, In's p orbital along the axis of Vzz holds 0.99 electrons, and the two across it 1.00 each on average. These counts move charge from anions to cations, so they compare only between sites with like neighbours, and to about 0.03 electron. In our tests an imbalance of under 0.2 electron followed the gradient poorly.", "At Ti1, Ti2, Ti3, Ti4 and Sn, a coarser mesh of k-points may change the gradient by up to a quarter, or by 0.04 × 10²¹ V/m² where it is small.", "Where the asymmetry is near 1, Vzz's sign and axis say little.", "The remaining notes are on the crystal's structure and ground state.", "The crystal's relaxation began in space group P-6m2 with 8 atoms in the primitive cell, and didn't keep that symmetry.", "Only some starts reach its moments, and DFT often gives such a metal moments that the real one lacks, so this one's may not be real."]}, "run_times": {"this_property": ["r²SCAN single point with electric field gradients, 2 runs (16 atoms, spin-polarised): 3.8 min (320 k-points) and 5.3 min (640 k-points) on 16 vCPUs (AMD EPYC).", "r²SCAN single point (16 atoms, 550 k-points, spin-polarised): 5.3 min on 16 vCPUs (AMD EPYC).", "Together these used 3.8 vCPU-hours."]}}